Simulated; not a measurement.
{"formula": "Ta3Ru4Ga", "space_group": "P4/mmm", "property": "electric field gradients and quadrupole couplings", "method": {"name": "r²SCAN", "program": "dft", "known_error": "In our tests on 74 crystals, 83 quadrupole couplings of various elements lay typically 10% from the measured ones, and within 25% four times in five, though small ones can be far off."}, "notes": ["The gradients are for atoms at rest. Vzz is the tensor's principal value of largest size. A coupling is the size of eQVzz/h, for the isotope's tabulated quadrupole moment Q (Stone, IAEA, INDC(NDS)-0833, 2021). A site's number counts its element's sites in the structure's order.", "Spin–orbit coupling is left out, which can move the gradients at and beside Ta. In our tests it moved some heavy elements' by next to nothing, and Bi's in Bi₂Se₃ by over half."], "caution": "Some of these results are doubtful; see the notes after them.", "structure": {"cell": {"a": 4.329, "c": 6.453}, "sites": [["Ta", "1a", 0, 0, 0], ["Ta", "1b", 0, 0, 0.5], ["Ta", "1c", 0.5, 0.5, 0], ["Ru", "4i", 0, 0.5, 0.259], ["Ga", "1d", 0.5, 0.5, 0.5]], "relaxed_in": "r²SCAN", "starting_structure": "a calculated one from the Alexandria database"}, "values": {"sites": {"Ta1": {"Vzz_1e21_V_per_m2": 1.84, "asymmetry": 0.0, "isotope": "181Ta", "quadrupole_coupling_size_MHz": 141, "highest_NQR_line_MHz": 30.2}, "Ta2": {"Vzz_1e21_V_per_m2": -12.4, "asymmetry": 0.0, "isotope": "181Ta", "quadrupole_coupling_size_MHz": 953, "highest_NQR_line_MHz": 204}, "Ta3": {"Vzz_1e21_V_per_m2": 18.8, "asymmetry": 0.0, "isotope": "181Ta", "quadrupole_coupling_size_MHz": 1441, "highest_NQR_line_MHz": 309}, "Ru": {"Vzz_1e21_V_per_m2": 2.02, "asymmetry": 0.15, "isotope": "101Ru", "quadrupole_coupling_size_MHz": 22.5, "highest_NQR_line_MHz": 6.72}, "Ga": {"Vzz_1e21_V_per_m2": 0.79, "asymmetry": 0.0, "Vzz_axis": "along c", "isotope": "69Ga", "quadrupole_coupling_size_MHz": 3.26, "highest_NQR_line_MHz": 1.63}}}, "ground_state": {"method": "r²SCAN", "program": "dft", "energy_above_hull_meV_per_atom": 63, "magnetic_order": "none"}, "notes_on_the_results": {"notes": ["By Löwdin's projections, Ga's p orbital along the axis of Vzz holds 0.83 electrons, and the two across it 0.85 each on average. These counts move charge from anions to cations, so they compare only between sites with like neighbours, and to about 0.03 electron. In our tests an imbalance of under 0.2 electron followed the gradient poorly.", "At Ta1, Ta2, Ta3 and Ru, a coarser mesh of k-points may change the gradient by up to a quarter, or by 0.04 × 10²¹ V/m² where it is small."]}, "run_times": {"this_property": ["r²SCAN single point with electric field gradients (8 atoms, 3,200 k-points): 13 s on 16 vCPUs (AMD EPYC).", "r²SCAN single point with electric field gradients (8 atoms, 1,536 k-points): 18 s on 4 vCPUs (AMD EPYC).", "r²SCAN single point (8 atoms, 720 k-points): 17 s on 4 vCPUs (AMD EPYC).", "Together these used 5.8 vCPU-minutes."]}}